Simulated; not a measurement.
{"formula": "Nb2CS", "space_group": "P6_3/mmc", "property": "dilute substitutional solute", "of": {"solute": "O", "on_the_site_of": "C"}, "method": {"name": "r²SCAN supercell, relaxed in a fixed cell and corrected for its strain", "program": "dft", "known_error": "In pure non-magnetic metals, plain r²SCAN missed 22 measured heats of solution by 0.13 eV on average and up to 0.5, 32 changes of volume by 0.6 Å³ and up to 3.8, with transition metals' the worst, and 18 bindings with a vacancy by 0.07 eV and up to 0.2, and all three heats at saturation were 0.3 to 0.7 eV too high; no compound was checked."}, "notes": ["One atom of O took the place of one of C in a supercell of 72 atoms that repeats every 10.0 Å, and the atoms were relaxed in the fixed cell.", "Only the kinds of vacancy beside the solute were calculated, and the host's commonest may be another."], "values": {"replaces": "C", "heat_of_solution_from_its_element_eV": -2.46, "chemical_potential_of_the_replaced_atom_for_that_heat_from_its_element_eV": -1.2, "heat_of_solution_at_saturation_eV": 1.7, "change_of_volume_Å3_per_solute_atom": 0.6, "strongest_binding_with_a_neighbouring_vacancy_that_is_not_rare_at_that_chemical_potential_eV": -0.02, "that_vacancy_is_of": "C"}, "structure": {"cell": {"a": 3.325, "c": 11.542}, "sites": [["Nb", "4f", "1/3", "2/3", 0.5941], ["C", "2a", 0, 0, 0], ["S", "2c", "1/3", "2/3", 0.25]], "relaxed_in": "r²SCAN", "starting_structure": "a calculated one from the Materials Project"}, "ground_state": {"method": "r²SCAN", "program": "dft", "energy_above_hull_meV_per_atom": 18, "magnetic_order": "none"}, "notes_on_the_results": {"notes": ["Its heat of solution on C is −2.46 eV, counted from O₂ molecules, so dissolving it gives off heat. That is for the growth of the host that favours the solute most, with a chemical potential, counted from the element at 0 K, of −1.20 eV for C, in equilibrium with solid Nb₂C from the Materials Project and solid Nb₆C₅ (structure by analogy). At saturation the heat on C is 1.70 eV, with chemical potentials, counted from the elements at 0 K, of −4.15 eV for O and −1.20 eV for C, in equilibrium with solid Nb₂C from the Materials Project, solid Nb₆C₅ (structure by analogy) and solid NbO from the Materials Project. That heat depends on how stable solid Nb₆C₅ really is, for which only a predicted structure was used. The higher the heat at saturation, the less dissolves there. The other elements' sites weren't calculated, and may be cheaper.", "Relaxing moves the nearest atoms: 6 Nb by between 0.15 Å inwards and 0.39 Å outwards. The O ends 0.63 Å off the site, and as nearest neighbours has 5 Nb at 2.05 to 2.27 Å. By the cell's stress and the host's bulk modulus, each atom of O would swell the crystal by 0.6 Å³, or 5% of a mean atom's volume. This state has no moments, and no run started with one on the solute.", "Its binding energy with a vacancy of C at 3.33 Å is −0.02 eV, which is too little to tell from none. There the O, which is on C, moves 0.15 Å towards the empty site. With other neighbours it is 0.97 eV for Nb at 2.21 Å. Each is counted from the solute and the vacancy in cells of their own, with every cell corrected for its strain. A lone vacancy takes −0.25 eV on C and 1.05 eV on Nb, in the growth for which the heat of solution is given. A kind that takes over 0.3 eV more than the cheapest is rare, and its binding doesn't count.", "No site between the atoms was calculated. Each cell was relaxed again after the O, or a lone vacancy's neighbour, had been pushed 0.3 Å off its place, so that no symmetry could hold it. That lowered the cell's energy by 0.41 eV for the lone O on C, and the results above are for that form. A lower form may still have been missed. Zero-point motion and the entropy of vibrations are left out."]}, "run_times": {"this_property": ["Choice of a supercell: 4 s on 16 vCPUs (AMD EPYC).", "r²SCAN single point, 3 runs (8 atoms, 1,620 k-points): 19 s each on 4 vCPUs, summing to 57 s.", "r²SCAN single point, 14 runs: from 30 s (71 atoms, 3×3×3 k-mesh, spin-polarised) to 9.5 min (72 atoms, 180 k-points) on 16 vCPUs, summing to 34 min.", "r²SCAN relaxation in a fixed cell, 17 runs (3×3×3 k-mesh): from 13 s (72 atoms, 4 steps) to 5.6 min (71 atoms, 8 steps) on 16 vCPUs, summing to 26 min.", "Together these used 16 vCPU-hours.", "Its runs, timed or not, include those on the perfect crystal, but not any shared ones behind its elements' energies and its competing phases."]}}